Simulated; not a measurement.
{"formula": "HgTe", "space_group": "F-43m", "property": "relaxed structure and ground state", "method": {"name": "AM05", "program": "VASP 6.6.1", "in_general": "The crystal is relaxed with density functional theory in VASP, a plane-wave PAW code, using AM05, a GGA functional, with spin. DFT starts from a learned potential's guess (PET-MAD or PET-OMat) where that lies near the starting structure, and from the starting structure too where the guess goes far. A few collinear magnetic orders are tried wherever a moment survives, and the relaxation keeps the starting symmetry unless such an order lowers it. All this is at 0 K, for perfectly ordered crystals, without zero-point energy, spin–orbit coupling, a Hubbard U or long-range dispersion forces. VASP gives the energies, forces and stresses, and our own optimiser moves the atoms and the cell, with the stress corrected for the finite cutoff."}, "values": {"volume_Å3_per_atom": 34.93, "density_g_per_cm3": 7.8, "formation_energy_eV_per_atom": -0.188, "band_gap_eV": 0.0, "magnetic_order": "none"}, "structure": {"cell": {"a": 6.538}, "sites": [["Hg", "4a", 0, 0, 0], ["Te", "4c", 0.25, 0.25, 0.25]], "relaxed_in": "AM05", "starting_structure": "a measured one from the Crystallography Open Database", "before_relaxation": {"space_group": "F-43m", "cell": {"a": 6.46}, "sites": [["Hg", "4a", 0, 0, 0], ["Te", "4c", 0.25, 0.25, 0.25]]}}, "measured": ["Measured at an unlisted temperature: a = 6.460 Å (Delves and Lewis, Journal of Physics and Chemistry of Solids 24, 549, 1963; COD 1537778). The relaxed volume is 3.7% larger."], "notes_on_the_results": {"notes": ["Relaxed HgTe: space group F-43m, 2 atoms in the primitive cell, 34.93 Å³ per atom, 7.80 g/cm³", "Neighbours: Hg has 4 Te at 2.83 Å [HgTe₄ tetrahedron]. Te has 4 Hg at 2.83 Å.", "Formation energy: −0.188 eV per atom, from solid Hg (space group R-3m) and trigonal Te (space group P3_121).", "Magnetism: no moments. No lower state came from starting with parallel spins.", "Band gap (AM05): none, or under 0.05 eV, as the valence and conduction bands touch or nearly do. The density of states at the Fermi level, averaged over about 0.1 eV, is under 0.02 per eV per atom."]}, "run_times": {"this_calculation": ["VASP, AM05 single point, 3 runs (2 atoms, light settings): from 10 s (4×4×4 k-mesh, spin-polarised) to 16 s (8×8×8 k-mesh, spin-polarised) on 16 vCPUs, summing to 36 s.", "The learned potential PET-OMat, finite-difference Hessian to precondition DFT's relaxation, 2 runs (2 atoms): 8 to 10 s each on 4 vCPUs (AMD EPYC).", "VASP, AM05 relaxation, 2 runs (2 atoms, 3 steps): 48 s (9×9×9 k-mesh) and 54 s (12×12×12 k-mesh) on 16 vCPUs (AMD EPYC).", "VASP, AM05 single point with band energies (2 atoms, 9×9×9 k-mesh, bands at 256 k-points): 40 s on 16 vCPUs (AMD EPYC).", "Together these used 49 vCPU-minutes."]}}